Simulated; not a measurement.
{"material": "Fe(110) on Hf-ended SrHfO₃(101) (orthorhombic perovskite structure)", "family": "metal films on oxides and halides", "design": {"metal": "Fe(110)", "substrate": "SrHfO3(101):Hf"}, "interface": "Fe(110) on Hf-ended SrHfO₃(101) (orthorhombic perovskite structure)", "metal_structure": "bcc", "model": "A clean film on a clean face, at 0 K. It is strained to a common cell with at least six of its atoms to a layer, and never to a smaller one or a multiple of that, even where the two lattices match, so it usually meets the face at many different sites. The work of adhesion is the work to part them, or twice the metal's surface energy if that is less. The contact angle follows from it by the Young–Dupré equation.", "method": "r²SCAN+rVV10 with PAW at 450 eV, in the DFT code. The learned potential PET-MAD searched for the face's reconstruction and the film's placing, and DFT relaxed the lowest that it found, with the ceramic's lower half held and the film's outer layers rigid. There is no dipole correction. Each material's crystal and surface energy, and an insulator's band edges, were calculated once beforehand, and aren't among this design's timed runs.", "check_against_measurements": {"summary": "The work of adhesion was compared with published wetting, mostly read at second hand (Harding 1970, Ogino 1973, Li 1992, Gladkikh 2015, and others). Nearly all is of liquid drops, whose works were divided by 0.78, the median ratio of the liquids' measured tensions to the calculated surface energies. On 46 pairs, changes were 0.73 J/m² off, against 0.84 for predicting none, but changes of substrate alone were no better than predicting none, and Fe, Co and Ni on silica came out about 1 J/m² too low. So the least change is supported only for a change of metal. A single contact angle, fitted to all pairs, does better, at 0.60. Pairs that reacted in the laboratory were left out, though some are allowed here, such as Ti on MgO. The angle was not scored, and the height and the barrier are unchecked. Three pairs that were found later, on Y₂O₃ and BaTiO₃, were missed by 0.4 to 0.6 J/m², and leave those figures nearly as they are. Only 16 of the listed crystals were compared, so the rest are unchecked, as are films of Sb, Bi and compounds.", "properties": {"work of adhesion": {"bar": "missed, with an error in a change of 0.73 J/m² where at most 0.45 was allowed, and 73% of signs right where 80% were needed", "least_change_taken_as_resolved": "0.8 J/m²"}}, "failed": {"a work of adhesion's change between two substrates": "an error in a change of 0.68 J/m², against a bar of 0.45 and 0.60 for predicting no change"}}, "warnings": ["This face's ending names its highest atoms, or an ionic crystal's highest cation, which needn't make up its whole outer plane.", "PET-MAD has no spin and distorts iron films, so this placing is little better than random. A defect left in the film can lower the work by about 0.25 J/m².", "The pair was screened for reactions by a potential with no spin, which can miss this metal's."], "work_of_adhesion_J_per_m2": 1.88, "work_to_part_J_per_m2": 1.88, "work_to_part_before_sides_relax_J_per_m2": 2.72, "work_to_part_by_PET_MAD_J_per_m2": 1.54, "given_back_as_sides_relax_J_per_m2": {"film": 0.25, "ceramic": 0.6}, "contact_angle_degrees": 110, "metal_surface_energy_J_per_m2": 2.84, "ceramic_surface_energy_mean_of_both_faces_J_per_m2": 1.5, "first_layer_above_highest_ceramic_atom_angstrom": 2.1, "first_layer_to_nearest_ceramic_atom": {"Fe–O": {"least_angstrom": 1.92, "mean_angstrom": 2.69, "film_atoms": 12, "film_atoms_near_the_least": 5, "near_means_within_angstrom": 0.35}, "Fe–Hf": {"least_angstrom": 2.77, "mean_angstrom": 3.09, "film_atoms": 12, "film_atoms_near_the_least": 9, "near_means_within_angstrom": 0.35}, "Fe–Sr": {"least_angstrom": 4.33, "mean_angstrom": 4.74, "film_atoms": 12, "film_atoms_near_the_least": 8, "near_means_within_angstrom": 0.35}}, "in_the_top_angstrom_of_a_cell_of_the_bare_face": "8 O and 4 Hf", "area_angstrom2": 66.4, "film_principal_strains": [0.0081, -0.0476], "angle_as_laid_between_film_shortest_in_plane_bond_and_face_shortest_repeat_degrees": 33.7, "k_mesh": [3, 3, 1], "electron_barrier_with_HSE06_edges_eV": 2.48, "ceramic_HSE06_gap_on_its_mesh_eV": 5.88, "barrier_range_over_the_middle_atoms_eV": 0.19, "barrier_definition": "The bulk's HSE06 conduction edge, lined up on the electrostatic potential at the slab's middle atoms, less the slab's r²SCAN+rVV10 Fermi level. The range is the span of those atoms' line-ups. That span is between single sites of a thin, relaxed slab, and isn't the mean's error. In 173 test designs the innermost atoms alone moved the mean by at most about 0.25 eV.", "bulk_HSE06_and_r2SCAN_edges_seconds_on_16_CPUs": 79, "crystals": ["SrHfO₃ is indexed in Pnma, with a = 5.781 Å, b = 8.139 Å, c = 5.754 Å, as DFT relaxed it. It started from the Materials Project's entry mp-3378, which PET-MAD relaxed first."], "structure_relaxed_by_PET_MAD": {"cell_angstrom": [[0.0, -8.139, 0.0], [8.156, 0.0, 0.0], [0.0, 0.0, 29.249]], "elements": ["O", "O", "O", "O", "Hf", "Hf", "Hf", "Hf", "O", "O", "O", "O", "Sr", "Sr", "O", "O", "O", "O", "Sr", "Sr", "O", "O", "O", "O", "Hf", "Hf", "Hf", "Hf", "O", "O", "O", "O", "Sr", "Sr", "O", "O", "O", "O", "Sr", "Sr", "O", "O", "O", "O", "Hf", "Hf", "Hf", "Hf", "O", "O", "O", "O", "Sr", "Sr", "O", "O", "O", "O", "Sr", "Sr", "Fe", "Fe", "Fe", "Fe", "Fe", "Fe", "Fe", "Fe", "Fe", "Fe", "Fe", "Fe", "Fe", "Fe", "Fe", "Fe", "Fe", "Fe", "Fe", "Fe", "Fe", "Fe", "Fe", "Fe", "Fe", "Fe", "Fe", "Fe", "Fe", "Fe", "Fe", "Fe", "Fe", "Fe", "Fe", "Fe", "Fe", "Fe", "Fe", "Fe", "Fe", "Fe", "Fe", "Fe", "Fe", "Fe", "Fe", "Fe"], "positions_angstrom": [[2.308, -2.034, 15.915], [4.099, -4.193, 15.936], [4.099, -8.019, 15.92], [6.16, -6.1, 15.912], [1.997, -0.024, 15.717], [6.207, -8.147, 15.708], [6.205, -4.052, 15.701], [1.994, -4.039, 15.715], [5.884, -2.033, 15.75], [0.022, -0.1, 15.129], [0.021, -3.961, 15.121], [2.06, -6.103, 15.672], [4.053, -6.103, 13.938], [-0.03, -6.102, 13.691], [2.376, -3.844, 13.694], [2.37, -0.226, 13.693], [5.818, -7.919, 13.696], [5.815, -4.289, 13.696], [0.186, -2.029, 13.513], [4.183, -2.028, 13.744], [6.363, -2.034, 12.002], [0.044, -4.341, 11.876], [0.044, -7.868, 11.878], [2.405, -6.104, 11.898], [6.146, -0.014, 11.625], [2.104, 0.009, 11.622], [2.104, -4.077, 11.623], [6.147, -4.054, 11.625], [1.761, -2.034, 11.443], [4.12, -0.273, 11.335], [4.121, -3.796, 11.335], [5.967, -6.104, 11.339], [8.139, -6.105, 9.743], [4.013, -6.105, 9.701], [6.409, -3.755, 9.592], [6.409, -0.316, 9.592], [1.866, -7.838, 9.585], [1.866, -4.372, 9.586], [4.247, -2.035, 9.549], [0.141, -2.035, 9.475], [2.399, -2.035, 7.832], [4.136, -4.447, 7.738], [4.136, -7.763, 7.739], [6.572, -6.105, 7.79], [2.1, -8.119, 7.498], [2.1, -4.092, 7.498], [6.171, -0.013, 7.513], [6.171, -4.058, 7.513], [5.749, -2.035, 7.35], [0.062, -0.373, 7.348], [0.062, -3.698, 7.348], [1.788, -6.105, 7.154], [4.154, -6.105, 5.717], [7.92, -6.105, 5.688], [2.281, -3.724, 5.5], [2.281, -0.348, 5.5], [6.045, -7.808, 5.519], [6.045, -4.402, 5.519], [0.37, -2.035, 5.574], [4.061, -2.036, 5.59], [2.461, -6.053, 17.855], [2.542, -10.138, 17.884], [4.096, -8.083, 17.844], [5.744, -6.062, 17.879], [4.105, -12.245, 17.861], [5.664, -10.132, 17.848], [6.888, -8.15, 18.252], [8.182, -6.075, 18.144], [6.924, -12.186, 18.233], [8.181, -10.129, 18.118], [1.322, -8.139, 18.251], [1.27, -12.198, 18.24], [1.444, -6.604, 19.909], [1.438, -10.669, 19.904], [2.866, -8.71, 19.819], [4.103, -6.652, 19.703], [2.845, -12.78, 19.816], [4.108, -10.74, 19.714], [5.336, -8.711, 19.816], [6.762, -6.61, 19.914], [5.368, -12.778, 19.818], [6.759, -10.664, 19.896], [8.183, -8.69, 19.98], [8.171, -12.763, 19.985], [2.743, -5.988, 21.731], [2.743, -10.058, 21.731], [4.102, -8.023, 21.731], [5.462, -5.988, 21.731], [4.102, -12.092, 21.731], [5.462, -10.058, 21.731], [6.821, -8.023, 21.731], [8.18, -5.988, 21.731], [6.821, -12.092, 21.731], [8.18, -10.058, 21.731], [1.384, -8.023, 21.731], [1.384, -12.092, 21.731], [1.384, -5.988, 23.749], [1.384, -10.058, 23.749], [2.743, -8.023, 23.749], [4.102, -5.988, 23.749], [2.743, -12.092, 23.749], [4.102, -10.058, 23.749], [5.462, -8.023, 23.749], [6.821, -5.988, 23.749], [5.462, -12.092, 23.749], [6.821, -10.058, 23.749], [8.18, -8.023, 23.749], [8.18, -12.092, 23.749]]}, "structure_relaxed_by_DFT": {"cell_angstrom": [[0.0, -8.139, 0.0], [8.156, 0.0, 0.0], [0.0, 0.0, 29.249]], "elements": ["O", "O", "O", "O", "Hf", "Hf", "Hf", "Hf", "O", "O", "O", "O", "Sr", "Sr", "O", "O", "O", "O", "Sr", "Sr", "O", "O", "O", "O", "Hf", "Hf", "Hf", "Hf", "O", "O", "O", "O", "Sr", "Sr", "O", "O", "O", "O", "Sr", "Sr", "O", "O", "O", "O", "Hf", "Hf", "Hf", "Hf", "O", "O", "O", "O", "Sr", "Sr", "O", "O", "O", "O", "Sr", "Sr", "Fe", "Fe", "Fe", "Fe", "Fe", "Fe", "Fe", "Fe", "Fe", "Fe", "Fe", "Fe", "Fe", "Fe", "Fe", "Fe", "Fe", "Fe", "Fe", "Fe", "Fe", "Fe", "Fe", "Fe", "Fe", "Fe", "Fe", "Fe", "Fe", "Fe", "Fe", "Fe", "Fe", "Fe", "Fe", "Fe", "Fe", "Fe", "Fe", "Fe", "Fe", "Fe", "Fe", "Fe", "Fe", "Fe", "Fe", "Fe"], "positions_angstrom": [[2.344, -2.034, 15.865], [4.092, -4.351, 15.983], [4.092, -7.858, 15.984], [6.362, -6.104, 15.94], [1.972, 0.026, 15.652], [6.23, -8.167, 15.651], [6.229, -4.041, 15.65], [1.973, -4.095, 15.652], [5.792, -2.035, 15.662], [0.013, -0.166, 15.084], [0.013, -3.904, 15.084], [1.915, -6.104, 15.224], [4.031, -6.104, 13.85], [-0.052, -6.104, 13.666], [2.401, -3.779, 13.662], [2.401, -0.288, 13.662], [5.785, -7.91, 13.691], [5.784, -4.298, 13.691], [0.235, -2.035, 13.469], [4.186, -2.034, 13.659], [6.369, -2.035, 11.998], [0.047, -4.319, 11.874], [0.047, -7.89, 11.874], [2.392, -6.104, 11.876], [6.155, -0.02, 11.609], [2.11, 0.007, 11.608], [2.109, -4.077, 11.608], [6.156, -4.05, 11.61], [1.786, -2.035, 11.398], [4.129, -0.268, 11.331], [4.129, -3.802, 11.331], [5.975, -6.105, 11.355], [8.139, -6.105, 9.743], [4.013, -6.105, 9.701], [6.409, -3.755, 9.592], [6.409, -0.316, 9.592], [1.866, -7.838, 9.585], [1.866, -4.372, 9.586], [4.247, -2.035, 9.549], [0.141, -2.035, 9.475], [2.399, -2.035, 7.832], [4.136, -4.447, 7.738], [4.136, -7.763, 7.739], [6.572, -6.105, 7.79], [2.1, -8.119, 7.498], [2.1, -4.092, 7.498], [6.171, -0.013, 7.513], [6.171, -4.058, 7.513], [5.749, -2.035, 7.35], [0.062, -0.373, 7.348], [0.062, -3.698, 7.348], [1.788, -6.105, 7.154], [4.154, -6.105, 5.717], [7.92, -6.105, 5.688], [2.281, -3.724, 5.5], [2.281, -0.348, 5.5], [6.045, -7.808, 5.519], [6.045, -4.402, 5.519], [0.37, -2.035, 5.574], [4.061, -2.036, 5.59], [2.695, -6.103, 18.105], [2.663, -10.172, 17.793], [4.13, -8.098, 17.891], [5.636, -6.103, 17.872], [4.126, -12.244, 17.888], [5.587, -10.173, 17.862], [6.9, -8.165, 18.358], [8.266, -6.107, 18.049], [6.898, -12.19, 18.359], [8.21, -10.178, 18.14], [1.395, -8.149, 18.363], [1.396, -12.204, 18.362], [1.425, -6.096, 20.217], [1.444, -10.168, 20.176], [2.83, -8.133, 20.193], [4.158, -6.109, 20.092], [2.832, -12.215, 20.191], [4.127, -10.176, 20.042], [5.448, -8.142, 20.175], [6.851, -6.097, 20.166], [5.445, -12.204, 20.176], [6.824, -10.168, 20.181], [8.213, -8.132, 20.296], [8.213, -12.193, 20.296], [2.777, -6.104, 22.258], [2.777, -10.173, 22.258], [4.136, -8.138, 22.258], [5.496, -6.104, 22.258], [4.136, -12.208, 22.258], [5.496, -10.173, 22.258], [6.855, -8.138, 22.258], [8.215, -6.104, 22.258], [6.855, -12.208, 22.258], [8.215, -10.173, 22.258], [1.418, -8.138, 22.258], [1.418, -12.208, 22.258], [1.418, -6.104, 24.277], [1.418, -10.173, 24.277], [2.777, -8.138, 24.277], [4.136, -6.104, 24.277], [2.777, -12.208, 24.277], [4.136, -10.173, 24.277], [5.496, -8.138, 24.277], [6.855, -6.104, 24.277], [5.496, -12.208, 24.277], [6.855, -10.173, 24.277], [8.215, -8.138, 24.277], [8.215, -12.208, 24.277]]}, "run_times": ["search of a film's placings with PET-MAD (108 atoms): 121 s on 16 vCPUs (AMD EPYC).", "r²SCAN+rVV10 relaxation of a slab (108 atoms): 1,976 s on 60 vCPUs (Intel Xeon).", "r²SCAN+rVV10 relaxation of a slab, 4 runs (48 to 60 atoms): 121 to 389 s each on 16 vCPUs (AMD EPYC, Intel Xeon).", "r²SCAN+rVV10 levels of a slab (108 atoms): 93 s on 60 vCPUs (Intel Xeon)."]}